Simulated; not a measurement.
{"material": "amorphous SiO₂/largely crystalline HfO₂ with an oxide layer of 75% P and 25% Dy", "family": "dipole layers between amorphous silica and largely crystalline hafnia", "design": {"dopant": "Dy", "codopant": "P", "share": 75}, "added_cations_1e14_per_cm2": {"Dy": 1.81, "P": 5.44}, "method": "Learned potentials made this structure. NEP89 quenched the two films, and PET-MAD relaxed them, and then, with every mass set to 25 u, melted the middle of the stack at 5000 K, held it at 3200 K for 4.5 ps, cooled it to 1400 K in 9 ps and then to 100 K, and relaxed it. r²SCAN in our DFT code at 500 eV (PAW, Γ point, dipole correction) then relaxed it for up to 12 steps, towards 0.12 eV/Å. Atoms tagged 0 stayed where the potentials put them, and those tagged 2 moved as one body. The undoped stacks' and crystalline oxides' values were calculated beforehand in our DFT code, with the same PAW files. A threshold shift is the vacuum step of a blank, which is the same stack with a layer of HfO₂, less this stack's. The learned potential is poor for open 4f shells, so it melted Y in place of Dy, and only the DFT relaxation tells the two apart. There Dy is trivalent, with its 4f electrons held in the core, so their levels are left out of the gap. In trials with P alone, no chain of bonds joined the silica to the hafnia in 3 of 16 cells. The shift of such a cell is that of two separate faces with the oxide between them, and not of a bonded gate stack.", "check_against_measurements": "This method missed its check: for six elements, differences between mean shifts were 0.32 V off, where 0.25 was allowed and predicting no change gives 0.44. That supports a large change's direction, and not its size. The other quantities are unchecked. Measured with Dy alone, in other stacks: about −0.25 V from a 1 nm cap, of which an unknown share reached the interface (Van Elshocht et al., Journal of Vacuum Science and Technology B 27, 209, 2009). No measured shift was compared for P.", "limits": "There is no silicon channel, gate metal or fixed charge, and the layer was put at the interface by hand. The potentials have no explicit long-range electrostatics. PET-MAD's energies favour large dipoles more than r²SCAN's do, so it probably exaggerates differences between layers. The slab's free faces can set its gap. The melt's height is fixed by an assumed volume for each oxide, which the added thickness mostly repeats.", "note": "This is one small glass. Its step scatters from glass to glass by 0.6 to 1.2 V, depending on the layer, so only the mean of many is a prediction. A state's shares are as our DFT code divides it among the atoms, and another division would give other shares.", "caution": "Some of these results are doubtful; see the notes after them.", "zero_of_the_shifts": "The blank only adds HfO₂ to HfO₂, which should shift nothing, yet its vacuum step lies 0.26 ± 0.05 V from that of the stack with no layer, for an unknown cause. So the zero of these shifts is unsure by about that much, and those from the blank were mostly more negative than the measured ones.", "threshold_shift_of_all_cells_V": {"mean": -0.463, "standard_error": 0.103, "cells": 126, "mean_from_the_stack_with_no_layer": -0.189}, "r2SCAN": {"vacuum_step_hafnia_less_silica_eV": -0.765, "slab_gap_eV": 3.661, "highest_filled_state_shares": {"Si": 0.0, "O": 0.95, "Hf": 0.01, "P": 0.03, "Dy": 0.01}, "lowest_empty_state_shares": {"Si": 0.0, "O": 0.4, "Hf": 0.6, "P": 0.0, "Dy": 0.0}, "threshold_shift_V": -1.317, "largest_force_left_eV_per_angstrom": 0.119, "dopants": {"Dy": {"effective_coordination_number": 5.86, "oxygen_bond_angstrom": 2.27, "share_of_its_oxygens_on_Si": 0.08, "share_of_its_oxygens_on_Hf": 0.46}, "P": {"effective_coordination_number": 3.86, "oxygen_bond_angstrom": 1.536, "share_of_its_oxygens_on_Si": 0.3, "share_of_its_oxygens_on_Hf": 0.35}}, "Si_O_Si_bridges": 43, "oxygens_on_one_Si": 10, "O_O_bonds": 0}, "structure_from_the_learned_potentials": {"cell_angstrom": [10.5, 10.5, 30.0], "elements": "Si Si Si O O Si O Si O O O O O Si O Si O Si O O O Si O O Si O O O O O Si Si Si O Si Si O Si O O O O Si O Si O O O O O Si Si O O O Si Si O O O Si O O Si O O O O O O O O Hf O O O Hf O O O O O O O O O O O Hf Hf O O O O Hf O Hf Hf Hf Hf Hf O O O O Hf O Hf O Hf Hf O O O O Hf O O Hf O Hf Hf Hf O O Hf Hf O Hf Hf O O O O Hf O O O O O O O O O O O P O P Dy P P O O Dy P O O O O O P O O O O O O O O", "tags": "10000010011110101010001000001111110011000001101000111111111011110110100012221221221222211111122111212121121212221121112221122111221221211122122111111111111111111111111111", "positions_angstrom": [[3.875, 6.434, 11.838], [4.351, 6.326, 8.801], [2.448, 8.462, 7.952], [2.838, 4.144, 6.112], [7.627, 9.33, 5.254], [5.653, 1.527, 7.701], [5.212, 0.697, 8.995], [7.677, 0.293, 5.948], [6.146, 0.677, 6.382], [5.294, 6.174, 18.96], [7.47, 8.342, 12.186], [3.621, 6.411, 10.235], [0.153, 8.169, 16.773], [7.079, 5.138, 6.054], [8.824, 10.442, 11.836], [1.261, 4.443, 6.362], [1.857, 3.971, 10.338], [0.442, 7.311, 6.302], [5.473, 8.941, 10.33], [1.574, 8.473, 6.568], [0.241, 3.421, 5.56], [9.214, 2.897, 5.877], [7.009, 4.635, 10.863], [8.537, 1.519, 5.218], [8.112, 7.9, 5.884], [5.745, 7.101, 8.642], [7.882, 7.853, 7.505], [10.353, 6.924, 7.753], [9.605, 3.851, 10.056], [0.783, 0.372, 10.913], [0.108, 7.566, 9.275], [9.775, 10.35, 10.543], [6.477, 7.788, 11.056], [0.255, 6.132, 10.06], [7.291, 6.694, 8.494], [4.309, 4.074, 6.79], [7.748, 2.491, 14.686], [7.912, 9.687, 12.958], [3.362, 9.729, 8.3], [4.557, 2.524, 7.102], [8.149, 4.062, 5.492], [8.451, 0.153, 7.366], [8.473, 1.536, 8.235], [9.726, 8.812, 9.912], [4.388, 9.98, 9.616], [7.405, 5.312, 7.646], [1.524, 8.325, 9.258], [3.285, 7.091, 7.866], [7.002, 2.208, 8.304], [9.685, 7.836, 5.45], [2.856, 8.849, 13.677], [8.412, 3.691, 11.148], [7.619, 7.038, 10.054], [3.34, 4.933, 12.282], [8.99, 3.871, 12.624], [9.008, 3.38, 14.211], [2.206, 0.571, 11.668], [9.174, 1.03, 9.593], [10.263, 2.384, 14.421], [4.376, 4.826, 8.225], [3.062, 3.596, 11.372], [3.064, 7.571, 12.676], [2.603, 2.15, 11.958], [0.55, 4.587, 9.564], [0.984, 4.418, 7.981], [3.429, 10.473, 10.801], [2.14, 10.136, 12.998], [9.368, 2.627, 7.475], [8.772, 9.848, 14.294], [7.318, 6.586, 5.32], [1.026, 5.926, 5.724], [5.529, 4.662, 5.864], [9.387, 4.382, 19.345], [3.835, 6.343, 22.96], [6.322, 1.096, 24.719], [3.835, 9.842, 22.962], [6.545, 3.018, 20.68], [6.364, 6.343, 22.762], [1.117, 6.339, 22.783], [7.764, 4.95, 20.441], [6.321, 4.594, 24.716], [3.523, 1.089, 24.78], [2.263, 0.75, 20.212], [8.762, 8.091, 24.782], [1.077, 4.589, 24.739], [6.322, 8.099, 24.712], [9.092, 2.836, 22.968], [0.168, 2.744, 19.035], [6.267, 9.739, 20.562], [0.919, 9.726, 20.638], [5.178, 8.025, 21.126], [0.263, 4.536, 21.027], [5.333, 8.144, 17.051], [6.364, 9.85, 22.758], [2.374, 6.34, 24.363], [10.138, 9.679, 19.046], [4.062, 4.56, 19.033], [1.103, 6.532, 20.582], [10.209, 1.088, 23.262], [9.272, 1.09, 19.051], [7.615, 9.841, 24.347], [5.323, 1.16, 21.116], [1.119, 9.841, 22.782], [6.444, 10.415, 13.229], [3.098, 3.116, 20.152], [2.374, 2.838, 24.362], [4.627, 3.96, 17.042], [10.206, 4.588, 23.265], [6.828, 4.936, 15.916], [7.615, 6.34, 24.349], [2.374, 9.84, 24.363], [9.091, 9.839, 22.966], [4.801, 1.318, 14.411], [10.379, 1.065, 21.123], [6.366, 2.839, 22.76], [1.276, 2.612, 20.666], [5.23, 4.611, 21.088], [8.336, 2.691, 19.918], [7.614, 2.837, 24.349], [3.522, 8.09, 24.779], [4.953, 4.592, 23.243], [4.002, 1.316, 19.321], [6.421, 6.444, 20.559], [1.119, 2.834, 22.78], [3.837, 2.841, 22.964], [9.084, 7.997, 18.218], [9.61, 0.78, 15.373], [10.365, 8.07, 21.24], [4.952, 8.094, 23.241], [4.954, 1.092, 23.242], [2.71, 5.943, 19.582], [1.078, 8.091, 24.74], [8.761, 4.587, 24.78], [10.119, 6.36, 19.168], [10.208, 8.09, 23.265], [7.671, 0.285, 19.83], [7.539, 7.983, 19.798], [2.461, 9.008, 17.315], [1.078, 1.092, 24.74], [8.764, 1.087, 24.781], [8.539, 6.52, 16.896], [9.092, 6.34, 22.97], [3.521, 4.592, 24.778], [4.804, 9.964, 19.198], [6.802, 7.933, 14.953], [8.667, 4.168, 17.483], [6.5, 8.616, 16.221], [4.689, 3.325, 10.749], [3.217, 3.262, 16.771], [5.636, 3.292, 15.088], [5.402, 10.465, 14.38], [8.25, 5.136, 16.347], [1.949, 8.373, 14.947], [6.053, 10.185, 15.761], [3.869, 7.967, 18.708], [1.342, 8.995, 16.306], [5.473, 6.759, 11.852], [5.764, 3.786, 12.936], [2.358, 4.15, 17.672], [7.199, 2.429, 11.26], [4.355, 9.335, 14.126], [6.052, 3.519, 11.502], [9.167, 4.775, 15.102], [3.337, 1.847, 17.475], [3.113, 3.202, 15.286], [0.857, 10.404, 15.896], [8.965, 1.149, 17.143], [2.204, 8.306, 20.221], [7.703, 8.994, 17.145], [5.424, 2.812, 19.105]]}, "structure_after_r2SCAN": {"cell_angstrom": [10.5, 10.5, 30.0], "elements": "Si Si Si O O Si O Si O O O O O Si O Si O Si O O O Si O O Si O O O O O Si Si Si O Si Si O Si O O O O Si O Si O O O O O Si Si O O O Si Si O O O Si O O Si O O O O O O O O Hf O O O Hf O O O O O O O O O O O Hf Hf O O O O Hf O Hf Hf Hf Hf Hf O O O O Hf O Hf O Hf Hf O O O O Hf O O Hf O Hf Hf Hf O O Hf Hf O Hf Hf O O O O Hf O O O O O O O O O O O P O P Dy P P O O Dy P O O O O O P O O O O O O O O", "tags": "10000010011110101010001000001111110011000001101000111111111011110110100012221221221222211111122111212121121212221121112221122111221221211122122111111111111111111111111111", "positions_angstrom": [[3.924, 6.409, 11.821], [4.351, 6.326, 8.801], [2.448, 8.462, 7.952], [2.838, 4.144, 6.112], [7.627, 9.33, 5.254], [5.653, 1.527, 7.701], [5.233, 0.672, 8.978], [7.677, 0.293, 5.948], [6.146, 0.677, 6.382], [5.5, 5.969, 18.79], [7.567, 8.296, 12.132], [3.634, 6.398, 10.23], [0.324, 8.049, 16.65], [7.079, 5.138, 6.054], [8.888, 10.429, 11.816], [1.261, 4.443, 6.362], [1.885, 3.977, 10.328], [0.442, 7.311, 6.302], [5.515, 8.93, 10.328], [1.574, 8.473, 6.568], [0.241, 3.421, 5.56], [9.214, 2.897, 5.877], [7.05, 4.605, 10.787], [8.537, 1.519, 5.218], [8.112, 7.9, 5.884], [5.745, 7.101, 8.642], [7.882, 7.853, 7.505], [10.353, 6.924, 7.753], [9.628, 3.83, 9.978], [0.834, 0.355, 10.881], [0.116, 7.555, 9.278], [9.819, 10.351, 10.518], [6.524, 7.768, 11.044], [0.262, 6.123, 10.058], [7.291, 6.694, 8.494], [4.309, 4.074, 6.79], [7.926, 2.377, 14.582], [8.038, 9.604, 12.942], [3.362, 9.729, 8.3], [4.557, 2.524, 7.102], [8.149, 4.062, 5.492], [8.451, 0.153, 7.366], [8.473, 1.536, 8.235], [9.741, 8.818, 9.878], [4.417, 9.956, 9.61], [7.405, 5.312, 7.646], [1.536, 8.304, 9.26], [3.285, 7.091, 7.866], [7.002, 2.208, 8.304], [9.685, 7.836, 5.45], [2.959, 8.837, 13.612], [8.443, 3.646, 11.069], [7.652, 7.006, 10.035], [3.399, 4.909, 12.265], [9.079, 3.776, 12.516], [9.182, 3.256, 14.079], [2.249, 0.559, 11.65], [9.211, 1.038, 9.576], [10.44, 2.26, 14.251], [4.376, 4.826, 8.225], [3.097, 3.583, 11.35], [3.108, 7.564, 12.606], [2.645, 2.135, 11.924], [0.572, 4.583, 9.561], [0.984, 4.418, 7.981], [3.473, 10.457, 10.795], [2.197, 10.122, 12.98], [9.368, 2.627, 7.475], [8.962, 9.731, 14.237], [7.318, 6.586, 5.32], [1.026, 5.926, 5.724], [5.529, 4.662, 5.864], [9.584, 4.191, 19.177], [4.051, 6.121, 22.772], [6.538, 0.874, 24.531], [4.051, 9.62, 22.773], [6.734, 2.789, 20.489], [6.58, 6.121, 22.574], [1.333, 6.117, 22.595], [7.963, 4.741, 20.273], [6.537, 4.372, 24.528], [3.738, 0.867, 24.592], [2.453, 0.541, 19.988], [8.978, 7.868, 24.594], [1.292, 4.367, 24.551], [6.538, 7.877, 24.524], [9.307, 2.614, 22.78], [0.36, 2.547, 18.857], [6.462, 9.531, 20.387], [1.128, 9.517, 20.455], [5.364, 7.81, 20.928], [0.464, 4.327, 20.843], [5.463, 7.918, 16.854], [6.58, 9.628, 22.57], [2.589, 6.118, 24.174], [10.328, 9.496, 18.879], [4.26, 4.365, 18.887], [1.293, 6.328, 20.41], [10.425, 0.866, 23.074], [9.463, 0.898, 18.898], [7.83, 9.619, 24.159], [5.499, 0.945, 20.924], [1.334, 9.619, 22.594], [6.597, 10.365, 13.21], [3.312, 2.889, 19.982], [2.589, 2.616, 24.174], [4.808, 3.805, 16.896], [10.422, 4.365, 23.077], [7.036, 4.848, 15.742], [7.83, 6.118, 24.161], [2.589, 9.618, 24.175], [9.307, 9.616, 22.778], [4.952, 1.243, 14.377], [10.588, 0.858, 20.936], [6.582, 2.617, 22.572], [1.483, 2.398, 20.477], [5.427, 4.388, 20.893], [8.525, 2.505, 19.718], [7.83, 2.615, 24.16], [3.738, 7.868, 24.591], [5.169, 4.37, 23.055], [4.199, 1.099, 19.108], [6.627, 6.23, 20.385], [1.334, 2.612, 22.592], [4.053, 2.619, 22.776], [9.264, 7.828, 18.085], [9.79, 0.687, 15.273], [10.559, 7.865, 21.05], [5.168, 7.872, 23.053], [5.17, 0.87, 23.054], [2.92, 5.745, 19.44], [1.293, 7.869, 24.552], [8.976, 4.365, 24.592], [10.306, 6.172, 18.992], [10.423, 7.868, 23.076], [7.891, 0.091, 19.741], [7.739, 7.78, 19.654], [2.611, 8.905, 17.282], [1.294, 0.87, 24.551], [8.98, 0.864, 24.593], [8.76, 6.409, 16.701], [9.308, 6.118, 22.782], [3.736, 4.37, 24.589], [5.027, 9.757, 18.998], [6.984, 7.874, 14.793], [8.841, 4.053, 17.32], [6.641, 8.47, 16.098], [4.71, 3.309, 10.685], [3.388, 3.118, 16.606], [5.818, 3.217, 14.972], [5.533, 10.386, 14.333], [8.458, 5.026, 16.181], [2.128, 8.322, 14.902], [6.154, 10.047, 15.71], [4.072, 7.765, 18.586], [1.508, 8.909, 16.258], [5.522, 6.727, 11.826], [5.822, 3.749, 12.846], [2.53, 3.98, 17.524], [7.224, 2.391, 11.164], [4.484, 9.287, 13.986], [6.091, 3.486, 11.412], [9.383, 4.649, 14.955], [3.516, 1.69, 17.278], [3.28, 3.12, 15.124], [1.015, 10.322, 15.873], [9.06, 1.011, 17.007], [2.408, 8.089, 20.086], [7.818, 8.817, 17.055], [5.634, 2.582, 18.904]]}, "notes_on_the_results": {"known_limit": "Where our DFT code holds a lanthanide's 4f shell in the core, it uses pslibrary's PAW files with an added f projector. That projector was set by agreement with VASP, so a repeat in VASP isn't wholly independent. "}, "run_times": ["melt and quench of 2 cells with the learned potential PET-MAD, 64 runs (170 atoms): 3,767 to 6,128 s each on 4 vCPUs (AMD EPYC).", "r²SCAN relaxation in our DFT code, 128 runs (170 atoms): 126 to 942 s each on 16 vCPUs (AMD EPYC, Intel Xeon).", "HSE06 single point in our DFT code, 4 runs (170 atoms): 458 to 932 s each on 16 vCPUs (AMD EPYC, Intel Xeon)."]}